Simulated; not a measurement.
{"formula": "Ba3TeO6", "space_group": "P2_1/c", "property": "electronic permittivity and Born charges", "method": {"name": "HSE06 perturbation theory, with the ions held, on the structure from r²SCAN", "program": "dft", "known_error": "In our tests of HSE06 on 19 crystals without moments, the electronic permittivity was typically 2% from the measured one, and at worst 35% too low."}, "notes": ["The indices and the reflectance, at normal incidence, hold well below the gap and above the vibrations, and the polarisability is by Clausius and Mossotti's relation. A single permittivity is a mean over directions, and the single index and the reflectance follow from the mean electronic permittivity. The principal indices are listed lowest first, and the birefringence is their spread.", "Tensors have x along a and y in the plane of a and b, and a Born tensor is that of the atom at its site's listed position, with a row for each direction of the field. An element's sites are numbered in the structure's order.", "The structure's stability wasn't tested in HSE06.", "The values leave out spin–orbit coupling.", "The remaining notes are on the crystal's structure and ground state.", "The gap in r²SCAN is typically 20 to 30% too narrow, by our tests."], "caution": "The crystal's structure or ground state is in some doubt; see the notes after the results.", "structure": {"cell": {"a": 6.24, "b": 6.228, "c": 10.688, "beta": 124.61}, "sites": [["Ba", "2a", 0, 0, 0], ["Ba", "4e", 0.261, 0.0271, 0.7519], ["Te", "2d", 0.5, 0, 0.5], ["O", "4e", 0.2069, 0.0246, 0.2887], ["O", "4e", 0.3008, 0.69, 0.0411], ["O", "4e", 0.3692, 0.2454, 0.5502]], "relaxed_in": "r²SCAN", "starting_structure": "a calculated one from the Alexandria database"}, "values": {"electronic_permittivity": 3.54, "refractive_index": 1.88, "principal_refractive_indices": [1.874, 1.884, 1.89], "birefringence": 0.016, "reflectance_below_the_gap": 0.094, "electronic_polarisability_Å3_per_formula_unit": 18.7, "electronic_permittivity_tensor": [[3.57, 0, 0], [0, 3.55, 0], [0, 0, 3.51]], "born_charges_e": [{"site": "Ba1", "mean": 2.95, "tensor": [[3.0, -0.15, 0.26], [0, 2.92, 0.06], [-0.08, 0.09, 2.93]]}, {"site": "Ba2", "mean": 2.68, "tensor": [[2.76, -0.11, -0.05], [-0.11, 2.7, 0.01], [0.03, 0.03, 2.58]]}, {"site": "Te", "mean": 5.14, "tensor": [[5.07, -0.09, -0.12], [-0.08, 5.16, -0.1], [-0.05, -0.07, 5.18]]}, {"site": "O1", "mean": -2.24, "tensor": [[-1.99, -0.08, -0.3], [-0.09, -1.79, 0.09], [-0.27, 0.07, -2.94]]}, {"site": "O2", "mean": -2.25, "tensor": [[-2.54, 0.56, 0.12], [0.55, -2.36, -0.04], [0.14, -0.08, -1.84]]}, {"site": "O3", "mean": -2.24, "tensor": [[-2.26, 0.51, 0.17], [0.55, -2.59, -0.2], [0.17, -0.24, -1.86]]}]}, "ground_state": {"method": "r²SCAN", "program": "dft", "energy_above_hull_meV_per_atom": 16, "magnetic_order": "none"}, "notes_on_the_results": {"notes": ["The remaining notes are on the crystal's structure and ground state.", "The crystal lies 16 meV per atom above another structure of this formula, one built by analogy with a form of Sr₃TeO₆, in space group P-1."]}, "run_times": {"this_property": ["HSE06 single point (20 atoms, 8 k-points): 8 s on 16 vCPUs (AMD EPYC).", "HSE06 DFPT permittivity and Born charges with their ground state (20 atoms, 8 k-points, further k-points of its own for the field's response): 2.0 min on 16 vCPUs (Intel Xeon).", "Together these used 35 vCPU-minutes."]}}